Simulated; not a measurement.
{"formula": "Hf3Ni4Bi4", "space_group": "I-42m", "property": "point defect", "of": {"defect": "Ni vacancy"}, "method": {"name": "r²SCAN supercell at one k-point, searched from several starting structures in PBEsol, corrected for its size, and set against HSE06's band edges", "program": "VASP 6.6.1, with our DFT code for the band edges and the permittivity, and pydefect 0.10.1 for the correction"}, "notes": ["Charges from +2 to −2 were calculated, in a supercell of 55 atoms whose images lie 11.5 Å apart. There, at one mean-value k-point, away from Γ, VASP relaxed ten defect structures with PBEsol, and then, with r²SCAN, the best at each charge that the defect held. A relaxation stops, often at its first step in the second functional, once it is predicted to gain under 4 meV more in the first or 8 meV in the second, and that gain is counted. One that runs out of steps may have up to 50 meV left. The size correction (after Kumagai and Oba) uses a static permittivity of 24 to 25 by axis.", "The remaining notes are on the crystal's structure and ground state.", "Without spin–orbit coupling, the gap in r²SCAN of a compound of Pb, Bi or Po can be far wider than the real one, as it is in PbTe and Bi₂Te₃."], "structure": {"cell": {"a": 6.18, "c": 12.161}, "sites": [["Hf", "2a", 0, 0, 0], ["Hf", "4d", 0, 0.5, 0.25], ["Ni", "8i", 0.2339, 0.2339, 0.1305], ["Bi", "4c", 0, 0.5, 0], ["Bi", "4e", 0, 0, 0.2686]], "relaxed_in": "r²SCAN", "starting_structure": "a calculated one from the Open Quantum Materials Database"}, "values": {"host_band_gap_eV": 0.56, "stable_charges": [0], "transition_levels": [], "formation_energy_with_fermi_level_at_valence_band_top_eV": {"0": 0.73}, "formation_energy_with_fermi_level_in_mid_gap_eV": 0.73, "growth_for_these_energies": {"favours_the_defect": "most", "chemical_potentials_from_elements_at_0_K_eV": {"Ni": -0.47}, "in_equilibrium_with": ["elemental Bi", "solid HfNiBi from Alexandria"]}, "opposite_growth": {"chemical_potentials_from_elements_at_0_K_eV": {"Ni": -0.4}, "in_equilibrium_with": ["elemental Bi", "solid HfNi₃ from the Materials Project"], "adds_to_formation_energy_eV": 0.07}}, "ground_state": {"method": "r²SCAN", "program": "our DFT code", "energy_above_hull_meV_per_atom": 0, "magnetic_order": "none"}, "notes_on_the_results": {"notes": ["Aligned by the mean electrostatic potential, HSE06's valence-band top lies 0.13 eV below r²SCAN's, and its conduction-band bottom 0.07 eV below r²SCAN's, whose gap is 0.49 eV with the supercell's settings. These values leave out spin–orbit coupling, which hardly changes the ground state's gap. Unless it is said below, a deep level stays put while those edges move, so its depth changes by that edge's shift.", "The defect is neutral at every Fermi level, with no level in the gap.", "At a charge of 0, its 3 nearest Hf (at first 2.59 to 2.63 Å away) move about 0.05 Å inwards, and its 4 nearest Bi (at first 2.63 to 2.70 Å away) move about 0.05 Å inwards."], "on_the_method": {"known_error": "This sort of defect wasn't checked systematically, but donors' levels deeper than 0.1 eV were 0.4 eV from measured ones on average, and anion vacancies' 0.6 eV; formation energies were 0.5 eV off for Schottky and Frenkel pairs, nearly all in halides, and a like calculation of neutral oxygen vacancies was 0.8 eV off."}}, "run_times": {"this_property": ["Our DFT code, r²SCAN single point (11 atoms, 36 k-points): 15 s on 4 vCPUs (Intel Xeon).", "Our DFT code, HSE06 single point with band energies (11 atoms, 75 k-points, bands at 8 k-points): 2.6 min on 16 vCPUs (AMD EPYC).", "Our DFT code, r²SCAN single point with band energies (11 atoms, 75 k-points, bands at 4 k-points): 20 s on 4 vCPUs (Intel Xeon).", "Our DFT code, r²SCAN DFPT Γ-point phonons, permittivity and Born charges with their ground state (11 atoms, 5×5×5 k-mesh, 7×7×7 k-mesh for the density and further k-points of its own for the field's response): 3.6 min on 16 vCPUs (Intel Xeon).", "pydefect, finite-size charge corrections, 8 runs: 1 to 3 s each on 4 vCPUs, summing to 18 s.", "Its runs, timed or not, include those on the perfect crystal, and any on an element, but not those behind its hull of competing phases."]}}